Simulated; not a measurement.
{"formula": "BaCuO2", "space_group": "P3_121", "property": "magnetic ground state among collinear orders", "method": {"name": "r²SCAN+U (U = 3 eV on Cu)", "program": "dft", "known_error": "It can choose the wrong order, or give one to a crystal that really has none, and on three antiferromagnets of divalent Cu in our tests, r²SCAN with a U made the strongest coupling 1.3 to 1.9 times the measured one. Its competing phases and elements may have used any of our builds. Put on one zero, their energies agreed within 0.13 meV per atom in nine of ten, but about one magnetic run in fifty ended in another state."}, "notes": ["The moments are spins alone, and a site's is that within a sphere whose radius is about 0.4 of its atom's shortest bond.", "In our tests on ten oxides and oxychlorides of divalent Cu, the gap in r²SCAN with a U missed measured ones by 0.4 eV on average, and was from 1.0 too narrow to 0.4 too wide."], "caution": "Some of these results are doubtful; see the notes after them.", "structure": {"cell": {"a": 5.759, "c": 6.892}, "sites": [["Ba", "3a", 0.3488, 0, "1/3"], ["Cu", "3b", 0.3953, 0, "5/6"], ["O", "6c", 0.1397, 0.6904, 0.9604]], "relaxed_in": "r²SCAN+U (U = 3 eV on Cu)", "starting_structure": "a calculated one from the Alexandria database"}, "values": {"magnetic_order": "ferromagnetic", "kind_of_order_is_decided_in_this_method": false, "net_moment_μB_per_formula_unit": 1.0, "magnetisation_T": 0.18, "site_moments_μB": {"Cu": 0.6, "O": 0.17}, "list_of_orders": [{"order": "parallel spins", "energy_meV_per_magnetic_atom": 0}, {"order": "spins opposed in 1/3 of the Cu–Cu pairs at 3.83 Å, 1/3 at 4.56 Å and none at 5.76 Å", "energy_meV_per_magnetic_atom": 0.5}, {"order": "spins opposed in 1/3 of the Cu–Cu pairs at 3.83 Å, 2/3 at 4.56 Å and 2/3 at 5.76 Å", "energy_meV_per_magnetic_atom": 1.6}, {"order": "spins opposed in 1/3 of the Cu–Cu pairs at 3.83 Å, all at 4.56 Å and 2/3 at 5.76 Å", "energy_meV_per_magnetic_atom": 2.0}, {"order": "spins opposed in all of the Cu–Cu pairs at 3.83 Å, all at 4.56 Å and none at 5.76 Å", "energy_meV_per_magnetic_atom": 15.1}]}, "ground_state": {"method": "r²SCAN+U", "program": "dft", "energy_above_hull_meV_per_atom": 86}, "notes_on_the_results": {"notes": ["By their coarse meshes of k-points, the list's energies can be several meV off.", "The crystal lies 86 meV per atom above another structure of this formula, one from the Materials Project in space group Cmcm.", "The magnetic order is undecided, since the lowest states are too close to rank with confidence. One of them has opposed spins and no net moment, and the values are for another. The pairs that O bridges at over 140° are Cu–O–Cu at 3.83 Å (156°).", "This is the lowest state found from 11 collinear starts. The list's distances and energies, per Cu, are from rougher runs with fewer k-points, on the structure relaxed from parallel spins. With the full k-points, and relaxed only where that promised a gain, the best other state lies 0.5 meV per Cu higher. The gap depends on the order: in r²SCAN+U and on the same k-points, another state, with opposed spins and no net moment, has a gap that is 0.35 eV wider. The list leaves out further states, from +3.7 up.", "By our own fit to the orders' energies, the couplings compete. So a non-collinear order, which this search leaves out, may be lower.", "The electrons with a U may settle in several states, and this is the lowest that a search found in this cell."]}}